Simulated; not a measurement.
{"material": "amorphous C₅₁H₄₉ at 2.213 g/cm³", "nominal_atomic_percent": {"C": 51.0, "H": 49.0}, "how_its_cells_were_made": "Learned potentials (NEPs) cooled 6 melts of about 151 atoms (starting temperature 4000 K) at 8.8 K/ps, at the stated density. Of several coolings of each, the amorphous one of lowest energy was annealed by the learned potential PET-MAD. The amorphous ones were 6 from NEP89. VASP, in r²SCAN+rVV10 without spin, then relaxed each glass's atoms at 0 K. Springs hindered gas molecules from forming while it was hot. The density is an input. So fast a quench leaves far more dangling bonds than a real film has, and the composition may really crystallise or unmix.", "cell": "Number 1 of 6. One cell's values scatter about the glass's.", "atoms_in_the_cell": {"C": 77, "H": 74}, "structure": {"method": "A learned potential's quench, last relaxed in r²SCAN+rVV10 by our DFT code.", "cubic_cell_side_angstrom": 9.085, "positions_angstrom": {"C": [[1.85, 4.69, 8.68], [0.09, 3.82, 5.68], [8.21, 7.47, 8.11], [1.01, 4.93, 7.53], [2.7, 8.72, 8.11], [4.25, 3.95, 4.85], [7.41, 9.08, 4.13], [0.18, 7.75, 3.06], [6.95, 2.04, 3.08], [5.5, 2.2, 3.48], [4.15, 4.59, 0.34], [5.44, 3.24, 4.48], [6.65, 3.48, 5.02], [4.74, 1.72, 0.59], [7.14, 6.68, 3.96], [7.69, 1.05, 5.19], [1.07, 6.82, 0.79], [7.72, 8.77, 7.75], [2.28, 4.75, 1.96], [2.09, 8.39, 5.56], [3.15, 8.73, 6.63], [1.41, 4.12, 6.3], [6.56, 8.96, 7.11], [1.52, 6.98, 5.87], [3.31, 3.2, 7.56], [2.88, 8.55, 4.2], [8.95, 0.87, 5.87], [2.91, 0.96, 3.99], [8.9, 2.93, 1.65], [7.41, 2.78, 1.85], [5.49, 7.93, 7.36], [0.05, 1.48, 7.08], [8.16, 7.79, 4.07], [0.62, 7.27, 8.42], [1.25, 2.06, 7.55], [7.34, 6.46, 8.08], [0.54, 0.58, 9.06], [8.41, 0.91, 8.22], [6.08, 8.81, 2.22], [1.33, 6.45, 7.33], [1.21, 8.61, 8.21], [1.85, 5.32, 3.27], [2.14, 2.88, 6.75], [7.78, 5.24, 8.75], [0.71, 2.02, 2.42], [8.6, 4.53, 7.73], [8.22, 4.8, 6.26], [6.6, 4.74, 0.5], [1.07, 0.46, 5.23], [6.35, 8.25, 1.06], [3.8, 4.63, 1.81], [6.82, 4.12, 1.83], [7.64, 2.47, 4.42], [4.51, 5.72, 2.54], [1.04, 2.54, 3.78], [4.55, 2.48, 7.41], [5.04, 7.81, 5.15], [7.17, 0.58, 2.8], [8.94, 3.26, 4.33], [4.46, 5.17, 5.7], [5.99, 6.49, 7.47], [2.29, 7.63, 1.17], [8.99, 6.99, 1.8], [5.88, 5.66, 6.05], [4.78, 8.59, 2.81], [4.31, 7.79, 6.46], [5.38, 2.59, 8.65], [3.28, 7.79, 0.06], [4.28, 8.14, 3.96], [5.46, 4.07, 8.89], [6.87, 4.55, 5.88], [1.47, 5.33, 0.83], [6.26, 6.86, 5.17], [3.08, 4.09, 8.56], [1.4, 1.76, 8.84], [1.59, 1.34, 4.4], [6.57, 1.09, 6.25]], "H": [[8.44, 5.58, 0.43], [8.56, 3.46, 7.9], [7.37, 4.77, 2.49], [2.3, 6.33, 5.5], [5.39, 5.39, 3.08], [1.63, 1.78, 1.92], [0.68, 6.73, 5.26], [3.72, 4.19, 3.95], [2.96, 0.62, 8.46], [3.66, 1.42, 4.63], [3.57, 6.84, 8.73], [4.54, 0.76, 0.14], [5.45, 8.8, 5.32], [4.2, 5.65, 0.12], [4.01, 8.94, 2.13], [0.04, 2.92, 0.59], [2.8, 7.15, 1.99], [0.88, 8.82, 7.22], [3.58, 3.28, 5.37], [2.24, 4.79, 4.11], [5.64, 1.29, 5.76], [7.75, 1.57, 8.77], [0.78, 5.34, 3.39], [3.89, 6.17, 3.29], [2.03, 8.62, 1.52], [2.21, 6.33, 3.39], [2.26, 8.17, 3.41], [1.87, 3.23, 3.72], [0.54, 8.74, 2.85], [0.52, 4.87, 1.0], [3.45, 0.65, 6.39], [8.47, 5.84, 6.07], [6.97, 7.37, 5.81], [3.91, 5.04, 6.63], [7.63, 5.71, 4.04], [5.85, 4.02, 2.26], [0.98, 7.26, 3.57], [8.71, 4.07, 3.64], [4.17, 8.2, 0.51], [7.98, 0.45, 2.1], [3.81, 2.13, 0.96], [2.36, 6.47, 7.66], [2.41, 2.29, 5.89], [2.19, 2.13, 0.37], [5.16, 8.22, 8.33], [7.19, 8.59, 0.52], [0.22, 1.08, 2.59], [8.58, 7.69, 5.06], [3.96, 5.96, 5.16], [2.09, 4.69, 5.69], [5.39, 1.51, 1.4], [5.78, 7.45, 0.64], [0.31, 0.26, 0.98], [8.14, 7.42, 1.3], [5.27, 6.06, 8.14], [6.43, 8.8, 4.38], [8.86, 2.96, 6.25], [7.02, 2.2, 1.03], [6.64, 6.71, 3.0], [0.04, 3.92, 1.99], [3.88, 6.84, 6.72], [4.8, 6.52, 1.88], [5.19, 1.23, 3.87], [5.51, 4.42, 7.87], [6.8, 1.98, 6.82], [8.64, 6.01, 2.11], [5.11, 2.86, 6.56], [3.15, 1.25, 2.97], [4.03, 3.67, 2.26], [6.36, 2.2, 8.43], [4.38, 1.44, 7.21], [4.79, 2.36, 2.68], [6.19, 5.72, 0.79], [1.96, 3.72, 1.92]]}}, "density": {"method": "It's an input.", "g_per_cm3": 2.21}, "pressure": {"method": "The static pressure at that density, in r²SCAN+rVV10 by our DFT code.", "known_error": "It was within 1.5 GPa of VASP's in 19 films. It depends on the quench, and isn't a prediction of a deposited film's stress.", "caution": "Some of these results are doubtful; see the notes after them.", "gpa": 27.4, "notes_on_the_results": {"caution": ["At this density the quenched network is strongly compressed, so the values below aren't those of a film that is free of stress."]}}, "thermal_conductivity": {"method": "Calculated by the harmonic theory of Allen and Feldman, in r²SCAN+rVV10 without spin, by our plane-wave PAW DFT code. That relaxed the cell's atoms again at its volume, to 0.003 eV/Å, and found its force constants by perturbation theory, at 500 eV and the k-point (¼, ¼, ¼). They were interpolated to 4×4×4 wavevectors. The long-ranged forces of the Born charges are left out in this cell, where the filled and empty levels at that k-point, which may be a defect's, lie within 0.5 eV, and the levels there are smeared by 0.05 eV. A mode's diffusivity sums its couplings to the others by the heat flux, and we gave that sum's delta function a Gaussian's standard deviation of 2.6 meV, which is four spacings of the lower half of the modes. The modes have Bose–Einstein statistics, and the structure is frozen at every temperature. Anharmonicity, the long free paths of sound waves, any electrons' heat and a film's interfaces are left out.", "known_error": "It failed its check, and can read far too low. For 17 films of silicon nitride, silicon and carbon at room temperature, it gave a median 0.7 of the measured value, and 0.4 to 1.0 for eight in ten. It told them apart no better than one constant does. Hydrogenated silicon came out at a third of the measured value, and a bulk diamond-like carbon at under a tenth. Three carbon films read 0.8 to 1.5 at room temperature, and 0.4 to 0.9 at 100 K.", "cautions": ["Some of these results are doubtful; see the notes after them."], "at_300_k_w_per_m_k": 1.28, "along_x_y_and_z_at_300_k_w_per_m_k": [1.46, 1.2, 1.18], "by_temperature_w_per_m_k": {"100 K": 0.393, "150 K": 0.668, "200 K": 0.906, "250 K": 1.11, "300 K": 1.28, "400 K": 1.54, "500 K": 1.73, "600 K": 1.87}, "notes_on_the_results": {"cautions": ["In this cell, halving or doubling the Gaussian changes the value at 100 K by 22%."]}}, "run_times": ["r²SCAN+rVV10 relaxation, perturbation theory and Allen–Feldman sums in our DFT code (151 atoms): 509 s on 16 vCPUs (AMD EPYC)."]}